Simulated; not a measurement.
{"formula": "Ca2NiTiO6", "space_group": "R-3", "property": "phonon spectrum", "method": {"name": "harmonic phonons by finite displacements in r²SCAN+U", "program": "The DFT code for the forces and phonopy 4.13 for the interpolation, with our own scripts for the force constants and sums", "known_error": "In our tests of r²SCAN on insulators without moments, the highest optical frequency at Γ, without any longitudinal shift, was typically 1.3% from the measured one (91 crystals) and the entropy at 298 K 1.2% (62), with nine in ten within about 6 and 4%, but one soft polar mode was 30% too low."}, "notes": ["The force constants are from frozen waves at 4 distinct wavevectors, on a superlattice that is at least 10 Å across.", "The LO–TO splitting is from Born charges and ε∞ found by perturbation theory with r²SCAN+U.", "The sums over the modes are given whether or not the crystal survives to each temperature, and leave out anharmonicity and thermal expansion.", "An instability between the calculated wavevectors could be missed, as could a weak one to a uniform strain.", "The Debye temperature is that of a Debye spectrum with the same mean frequency, and can lie far from the usual one, which rests on the sound waves.", "The dispersion's lines are in the reciprocal axes of the conventional cell, and run from Γ up to the wave that doubles the primitive cell. A point with * is interpolated, which is least sure for the lowest branches, and can make a real mode imaginary. At ζ = 0 the longitudinal modes have their shift for that direction.", "Wavevectors q are in the reciprocal axes of the conventional cell.", "The remaining notes are on the crystal's structure and ground state.", "In a compound of low-spin Fe, Co or Ni without moments, the gap in r²SCAN+U can be too wide as well as too narrow."], "values": {"has_imaginary_modes": false, "highest_frequency_cm-1": 799, "optical_frequencies_at_gamma_cm-1": [59, 59, 137, 164, 203, 203, 252, 252, 253, 253, 273, 296, 318, 318, 387, 408, 421, 448, 448, 454, 454, 546, 580, 580, 627, 627, 792], "frequencies_at_zone_boundary_cm-1": {"q = (0, 1/2, 1)": [79, 116, 133, 143, 155, 184, 185, 200, 247, 252, 265, 271, 281, 283, 310, 341, 362, 365, 389, 400, 426, 463, 471, 477, 536, 575, 579, 629, 717, 767], "q = (1/2, 0, 1/2)": [94, 120, 130, 138, 147, 171, 181, 189, 198, 230, 287, 296, 306, 316, 320, 348, 355, 372, 401, 415, 420, 441, 481, 496, 606, 608, 611, 629, 743, 798], "q = (0, 0, 3/2)": [123, 125, 125, 155, 155, 169, 214, 214, 248, 248, 286, 293, 304, 321, 321, 345, 345, 354, 415, 415, 444, 444, 445, 456, 601, 601, 629, 629, 726, 794]}, "dispersion_cm-1": {"(ζ, 0, 0)": {"ζ = 0": [0, 0, 0, 59, 59, 137, 164, 203, 223, 252, 252, 253, 273, 290, 296, 318, 387, 408, 419, 421, 448, 454, 454, 480, 546, 580, 627, 627, 739, 792], "ζ = 3/4*": [109, 122, 141, 146, 158, 170, 194, 205, 222, 227, 237, 300, 308, 312, 324, 345, 354, 383, 387, 418, 427, 442, 462, 483, 571, 595, 619, 629, 731, 788], "ζ = 3/2": [79, 116, 133, 143, 155, 184, 185, 200, 247, 252, 265, 271, 281, 283, 310, 341, 362, 365, 389, 400, 426, 463, 471, 477, 536, 575, 579, 629, 717, 767]}, "(ζ, ζ, 0)": {"ζ = 0": [0, 0, 0, 59, 59, 137, 164, 203, 223, 252, 252, 253, 273, 290, 296, 318, 387, 408, 419, 421, 448, 454, 454, 480, 546, 580, 627, 627, 739, 792], "ζ = 1/3*": [106, 117, 131, 140, 153, 173, 187, 193, 212, 249, 271, 288, 297, 311, 319, 340, 358, 368, 399, 411, 427, 438, 484, 490, 555, 585, 603, 622, 735, 783], "ζ = 1/2": [79, 116, 133, 143, 155, 184, 185, 200, 247, 252, 265, 271, 281, 283, 310, 341, 362, 365, 389, 400, 426, 463, 471, 477, 536, 575, 579, 629, 717, 767]}, "(0, 0, ζ)": {"ζ = 0": [0, 0, 0, 59, 59, 164, 180, 203, 203, 252, 252, 253, 253, 273, 318, 318, 387, 408, 408, 421, 448, 448, 454, 454, 580, 580, 627, 627, 720, 792], "ζ = 3/4*": [90, 90, 111, 111, 138, 158, 186, 214, 214, 244, 244, 285, 285, 285, 338, 338, 364, 372, 425, 426, 426, 450, 454, 454, 584, 584, 635, 635, 723, 794], "ζ = 3/2": [123, 125, 125, 155, 155, 169, 214, 214, 248, 248, 286, 293, 304, 321, 321, 345, 345, 354, 415, 415, 444, 444, 445, 456, 601, 601, 629, 629, 726, 794]}}, "density_of_states": {"bin_width_cm-1": 40, "percent_of_modes": [0, 1, 6, 10, 8, 9, 5, 9, 8, 7, 8, 6, 3, 1, 6, 6, 0, 0, 3, 3]}, "mean_frequency_cm-1": 357, "mean_frequency_by_element_cm-1": {"Ca": 198, "Ni": 363, "Ti": 297, "O": 419}, "debye_temperature_of_the_mean_frequency_K": 685, "widest_gap_cm-1": 77, "branch_groups": [{"branches": 24, "range_cm-1": [0, 498], "kinetic_energy_percent": {"O": 52, "Ca": 25, "Ti": 12, "Ni": 11}}, {"branches": 4, "range_cm-1": [536, 640], "kinetic_energy_percent": {"O": 90}}, {"branches": 1, "range_cm-1": [717, 748], "kinetic_energy_percent": {"O": 91}}, {"branches": 1, "range_cm-1": [767, 799], "kinetic_energy_percent": {"O": 96}}], "zero_point_energy_meV_per_atom": 66.4, "vibrational_free_energy_meV_per_atom": {"50 K": 66, "100 K": 65, "200 K": 57, "298 K": 42, "600 K": -41, "1000 K": -207}, "vibrational_entropy_J_per_K_mol_atoms": {"50 K": 0.8, "100 K": 3.8, "200 K": 11.6, "298 K": 18.4, "600 K": 33.5, "1000 K": 45.6}, "isochoric_heat_capacity_J_per_K_mol_atoms": {"50 K": 2.2, "100 K": 7.3, "200 K": 15.1, "298 K": 19.2, "600 K": 23.2, "1000 K": 24.3}, "isochoric_specific_heat_at_298_K_J_per_g_K": 0.678, "mean_on_site_force_constant_N_per_m": {"Ca": 113, "Ni": 527, "Ti": 292, "O": 199}, "rms_displacement_along_one_axis_at_298_K_Å": {"Ca": 0.088, "Ni": 0.048, "Ti": 0.061, "O": 0.086}, "rms_displacement_along_one_axis_at_0_K_Å": {"Ca": 0.05, "Ni": 0.031, "Ti": 0.038, "O": 0.058}, "rms_displacement_by_axis_at_298_K_Å": {"Ca": {"c": 0.101, "perpendicular to c": 0.082}, "Ni": {"c": 0.049, "perpendicular to c": 0.048}, "Ti": {"c": 0.061, "perpendicular to c": 0.061}, "O": {"c": 0.095, "perpendicular to c": 0.082}}}, "structure": {"cell": {"a": 5.331, "c": 12.808}, "sites": [["Ca", "6c", 0, 0, 0.2479], ["Ni", "3a", 0, 0, 0], ["Ti", "3b", 0, 0, 0.5], ["O", "18f", 0.008, 0.442, 0.7489]], "relaxed_in": "r²SCAN+U (U = 2.4 eV on Ni and 1.4 eV on Ti)", "starting_structure": "a calculated one from the Alexandria database"}, "ground_state": {"method": "r²SCAN+U", "program": "dft", "energy_above_hull_meV_per_atom": 52, "magnetic_order": "none"}, "notes_on_the_results": {"notes": ["The optical frequencies at Γ are without the shift of the longitudinal modes, which takes none above the highest.", "The zone's boundary is listed only where a wave doubles the cell. The softest mode there has 64% of its kinetic energy on O and 36% on Ca. O moves furthest."]}, "run_times": {"this_property": ["r²SCAN+U single point, 13 runs (10 atoms, 6×6×6 k-mesh): 16 to 61 s each on 4 vCPUs (Intel Xeon), summing to 9.8 min.", "r²SCAN+U single point, 38 runs (20 atoms, 108 k-points): 12 to 38 s each on 16 vCPUs (Intel Xeon), summing to 13 min.", "r²SCAN+U DFPT permittivity and Born charges with their ground state (10 atoms, 6×6×6 k-mesh, further k-points of its own for the field's response): 32 s on 16 vCPUs (Intel Xeon).", "phonopy, phonon spectrum and thermal properties from given force constants (10 atoms): 4 s on 4 vCPUs (AMD EPYC).", "phonopy, phonon density of states from given force constants (10 atoms): 2 s on 4 vCPUs (AMD EPYC).", "phonopy, phonon dispersion from given force constants (10 atoms): 1 s on 4 vCPUs (AMD EPYC).", "Together these used 4.4 vCPU-hours."]}}